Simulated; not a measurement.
{"formula": "TaIr2Ge2", "space_group": "Pnnm", "property": "plasma frequency and Fermi velocity", "method": {"name": "r²SCAN", "program": "The DFT code and BoltzTraP2 26.3.1", "known_error": "In our tests on 28 metals, its plasma frequencies missed the measured ones by 13% in the median and were mostly too high, most of all in the magnets Fe and FeSn, at 1.7 and 2.6 times the measured."}, "notes": ["BoltzTraP2 interpolated the bands from 312 irreducible k-points. The sums over the Fermi surface are at 300 K, without spin–orbit coupling. The plasma frequency is Drude's, unscreened. All electrons are taken to have one mean free path λ, which isn't calculated. Correlations that make electrons heavier are left out."], "values": {"plasma_frequency_eV": 1.87, "rms_fermi_velocity_1e5_m_per_s": 2.11, "resistivity_times_mean_free_path_1e-16_ohm_m2": 38.1, "lowest_plasma_frequency_eV": 0.73, "highest_plasma_frequency_eV": 2.95, "resistivity_times_mean_free_path_along_best_axis_1e-16_ohm_m2": 18.4, "resistivity_times_mean_free_path_along_worst_axis_1e-16_ohm_m2": 129}, "structure": {"cell": {"a": 8.516, "b": 12.573, "c": 2.928}, "sites": [["Ta", "4g", 0.1088, 0.1303, 0], ["Ir", "4g", 0.3558, 0.4434, 0], ["Ir", "4g", 0.4184, 0.2212, 0], ["Ge", "4g", 0.1154, 0.56, 0], ["Ge", "4g", 0.2911, 0.816, 0]], "relaxed_in": "r²SCAN", "starting_structure": "a calculated one from the Open Quantum Materials Database"}, "ground_state": {"method": "r²SCAN", "program": "dft", "energy_above_hull_meV_per_atom": 73, "magnetic_order": "none"}, "notes_on_the_results": {"notes": ["The plasma frequency is 2.95 eV along c, 1.09 along b and 0.73 along a, with a root mean square of 1.87. On their own k-mesh, these sums have 0.47 states per eV and atom at the Fermi level.", "The resistivity times λ is 18.4 × 10⁻¹⁶ Ω m² along c, 59.5 along b and 129 along a, with a harmonic mean of 38.1."]}, "run_times": {"this_property": ["r²SCAN single point with band energies, 5 runs (20 atoms, 168 k-points): from 17 s (bands at 56 k-points) to 50 s (bands at 320 k-points) on 16 vCPUs (AMD EPYC), summing to 2.8 min.", "BoltzTraP2, band interpolation and Boltzmann transport, 3 runs (20 atoms): from 3 s (7 bands, 56 irreducible k-points) to 3 s (8 bands, 312 irreducible k-points) on 4 vCPUs (AMD EPYC), summing to 9 s.", "Together these used 46 vCPU-minutes."]}}